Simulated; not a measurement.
{"formula": "Ag3BO3", "space_group": "R-3c", "property": "large polarons", "method": {"name": "r²SCAN, by Fröhlich's model and Feynman's solution of it, from the band masses, the Born charges and the vibrations at Γ", "program": "dft", "known_error": "In our tests on six simple semiconductors and halides, the electrons' coupling lay within 20% of the value that follows from measurements in five (listed by Devreese, arXiv:cond-mat/0004497) and was half of it in CuCl (whose measured phonon we took from memory), and holes, edges of d or f bands and compounds of Pb, Bi or Po weren't tested."}, "notes": ["Masses are in electron masses, at the polar phonons' energy from each band edge, and α is the Fröhlich coupling. The model leaves out short-range forces, which can trap a carrier whatever its α.", "Here k is in the reciprocal vectors of the cell that is given.", "The remaining notes are on the crystal's structure and ground state.", "r²SCAN puts Cu's and Ag's filled d levels too high, so such a compound's gap is typically 0.8 to 1.5 eV too narrow, and can close."], "caution": "Some of these results are doubtful; see the notes after them.", "values": {"electron_frohlich_coupling": 1.96, "electron_polaron_binding_meV": 56, "electron_polaron_mass_m_e": 0.85, "hole_frohlich_coupling": null, "hole_polaron_binding_meV": null, "hole_polaron_mass_m_e": null, "mean_longitudinal_polar_phonon_meV": 28}, "structure": {"cell": {"a": 9.93, "c": 13.399}, "sites": [["Ag", "36f", 0.0025, 0.4945, 0.1232], ["B", "12c", 0, 0, 0.1252], ["O", "36f", 0.0093, 0.143, 0.1247]], "relaxed_in": "r²SCAN", "starting_structure": "a measured one from the Crystallography Open Database"}, "ground_state": {"method": "r²SCAN", "program": "dft", "energy_above_hull_meV_per_atom": 0, "magnetic_order": "none"}, "notes_on_the_results": {"notes": ["ε∞ is 5.00 and ε₀ is 10.7, and 1/ε∞ − 1/ε₀, as a mean over directions, is 0.105. The longitudinal polar modes that screen most lie between 10 and 157 meV. One mean stands for them only roughly.", "Electrons, at Γ: the conductivity mass is 0.58, and α uses ⟨√m⟩² = 0.58. Summed over the polar modes, α is 1.96, and with a mean phonon of 28 meV the length √(ħ/2mω) is 15.3 Å. The polaron is bound by 56.1 meV, and its mass is 0.85.", "Holes, at the zone-boundary point k = (0, 0.5, 1): the conductivity mass is 2.8, and α uses ⟨√m⟩² = 4.1. Summed over the polar modes, α is 4.90, and with a mean phonon of 29 meV the length √(ħ/2mω) is 5.7 Å. The polaron is bound by 152 meV, and its mass is 55. With the band's anisotropy, the coupling adds to the polaron's mass, to first order, as α = 8.91 would in a round band. By direction and band, the masses run from about 1.4 to 56 or more, so one mass stands for them only roughly. The polaron's mass is unsure, since at so strong a coupling it rises steeply with any error in α, and the carrier may trap itself. The conductivity mass and the polaron's mass are unsure, since they depend on how the band is interpolated and averaged between the calculated directions. None of these numbers for the holes counts as a value, since in some directions their band turns back short of the energy at which its mass is fitted, so that the fitted masses jump from one direction to the next, and since in r²SCAN another valley, or a flat stretch of the band, lies within 0.05 eV of their edge, and the model leaves that out.", "Each band within 0.12 eV of an edge is calculated out to 0.4 Å⁻¹ from it, and interpolated smoothly between the calculated directions. The conductivity mass is from the carriers' mean squared speed in those bands, by Boltzmann's weights. Their kT is set to two fifths of the phonons' energy, so that a parabolic band's current would be carried at that energy.", "For the coupling and the range of masses, a band is taken as a parabola in each direction, which understates α and the polaron's mass where it flattens further out. Where it doesn't reach the phonons' energy, the parabola is fitted where it comes nearest to that, and is rough. In the coupling, a split-off band counts by its Boltzmann factor at 300 K, or is left out if it's over 0.04 eV away and flat in some direction. A polaron's mass is the conductivity mass times the factor that Feynman's whole solution gives for the ellipsoid that best fits its band.", "With so narrow a calculated gap, ε∞ and a light band's mass can be far off, and the polarons' values with them."]}, "run_times": {"this_property": ["r²SCAN DFPT Γ-point phonons, permittivity and Born charges with their ground state (28 atoms, 80 k-points, further k-points of its own for the field's response): 3.0 min on 16 vCPUs (AMD EPYC).", "r²SCAN single point with band energies, 2 runs (28 atoms, 32 k-points): 16 s (bands at 56 k-points) and 21 s (bands at 105 k-points) on 16 vCPUs (AMD EPYC).", "Together these used 57 vCPU-minutes."]}}